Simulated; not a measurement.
{"defect": "a vacancy of O", "passivant": "S", "place": "1.1 Å into the β-Ga₂O₃ from interface 1, β-Ga₂O₃(-201) under amorphous Al₂O₃", "stack": "amorphous Al₂O₃ on β-Ga₂O₃(-201)", "series": ["the passivants of one O vacancy (at O145, a vacancy of O) in a stack of amorphous Al₂O₃ on β-Ga₂O₃(-201), by the passivant"], "model": "The clean cell has 270 atoms and is 10.6 × 10.6 Å in the plane. It repeats 14 Å of β-Ga₂O₃ and 11 Å of amorphous Al₂O₃, with no vacuum. The periodic stack has 14 Å of β-Ga₂O₃(-201), at its own lattice, and 11 Å of amorphous Al₂O₃, with two abrupt interfaces and no hydrogen. The glass was melted and quenched between the crystal's faces, with springs to keep the crystal whole, on the learned potential NEP89, and then annealed on the learned potential PET-MAD, while a restraint kept the layers from polarising along the normal. This one was chosen from 8 that r²SCAN relaxed, by their energies, gaps, built-in fields and odd coordinations. r²SCAN aged it by keeping whichever of 350 local disturbances lowered it, and relaxed its atoms and its period. It keeps a mean in-plane tension of 4 GPa, the interfaces' own included. It is one model of many possible local structures. The Al₂O₃ has partly ordered, following the crystal, with its O in five planes, so it is no true glass, though its band edges are taken as the glass's.", "method": "Plane-wave PAW DFT in our DFT code, with waves that fade out about a cutoff of 510 eV and end at 561, the one k-point (¼, ¼, ¼) and 0.01 eV of Gaussian smearing. The meta-GGA r²SCAN and the screened hybrid HSE06 each relaxed all the atoms, at a fixed lattice. The learned potential PET-MAD, which knows no charge, relaxed 52 starts of the bare defect and 52 with the passivant, and proposed their forms. Rough neutral single points, and then the relaxed states' orbitals, suggested which charges could be stable with the Fermi level between about 0.0 and 5.8 eV on HSE06's scale below. No charge past ±4 was tried, nor past ±2 in a cell that differs from the clean one only by an O atom or an added H. This case is an exception, as its search went on to +6. r²SCAN relaxed the likeliest forms, and any that were built by rule, with the charge +2, +1, 0 or −1 when bare and +6, +5, +4, +3, +2, +1 or 0 with the passivant. In each charge that the bare defect or the passivated one held, it also relaxed any new form among the lowest two that another learned potential found from those forms and 32 or more distortions. For the bare and the passivated defect that search had two rounds, whose starts and forms are counted together, repeats included. The second had more and other distortions, and handed up to twice as many forms to r²SCAN. There were also starts with the guest bonded to nearby O atoms, as nitrite, sulfite or selenite, and with any H of its own as a proton beside it. In the end, in the model of the images, one Gaussian and its dipole were replaced, unless that gave a lower energy, by three Gaussian charges of either sign, at the defect's centre and 4 Å above and below it, which add up to its own and are fitted to the far atoms' potential. The forms were then ranked again. HSE06 relaxed the lowest of them, and further starts. Each charge's lowest state was then solved again with a free spin and a search for lower electronic states. A charge counts only if it stays at the defect, and its periodic images are removed by this study's own solution of Komsa and Pasquarello's model for layered dielectrics. The single points are only of the charges that HSE06 holds. So small a cell can't show a shallow level. A layer's band edges are calculated apart, in the same functional on a k-mesh, and lined up by the potential at its inner atoms. They are the bulk material's, and lack a thin layer's confinement, though a monolayer's are those of the lone sheet. A crystal's have r²SCAN's shift from spin–orbit coupling, which nothing else has, and a glass's lie in the tails of its bands. No energy has vibrations or temperature.", "known_errors": "Against 10 measured activation energies of H₂'s reaction with dangling bonds and of the H's loss, with zero-point terms, HSE06 was 0.35 eV off on average (16% of their size). That missed our marks, but beat predicting no change between like cases. The others' mean misses were: HISS 0.36 eV (17%), r²SCAN 0.39 eV (18%). At the Si and Ge of a channel, its barriers counted from H₂ in the gas were on average 0.33 eV too low (21%), and its energies to free an H atom 0.48 eV too high (18%). Some of the measured barriers count from H₂ dissolved in the oxide, which could move that first error by 0.1 eV (6%) either way. Those are all in Si, SiGe, SiC or SiO₂, and no other material's, passivant's or step's energy was checked. r²SCAN's anharmonic X–H stretches were on average 2.6% from 12 measured ones, some of them on free surfaces. That failed our check, as it did no better between like cases than predicting no change. Against 10 measured levels of dangling bonds at Si and SiC under SiO₂, HSE06 was 0.58 eV off on average (28% of the gap). That failed our check, as it did no better between like cases than predicting no change. On Si its +1/0 levels were on average 0.31 eV too low (28%), and its 0/−1 levels 0.13 eV too high (12%). On SiC those of a C adatom over a second-layer C, which may not be the measured centre, were 2.01 eV too high (62%). Against 46 measured levels of main-group defects in bulk crystals, placed in the middle of such stacks' channels, HSE06 gave a value for 43, and was 0.13 eV off on average (7% of the gap). That missed our marks, but beat predicting no change between like cases. Against 24 measured levels of transition metals placed likewise, HSE06 was 0.18 eV off on average (13% of the gap). That passed our check. Against 9 measured levels in insulators, which are less surely assigned, HSE06 gave a value for 7, and was 0.54 eV off on average (8% of the insulator's calculated gap), mostly too low. That missed our marks, but beat predicting no change between like cases. Against 36 measured valence offsets at insulators, HSE06 was 0.73 eV off on average (36% of their size), mostly too low. That missed our marks, but beat predicting no change between like cases. HSE06's isotropic hyperfine couplings were a median of 22% from 9 measured ones. That missed our marks, but beat predicting no change between like cases. This stack's HSE06 barrier for holes from β-Ga₂O₃ into amorphous Al₂O₃, as a mean over its interfaces, is 0.77 eV (14% of the latter layer's calculated gap) under the median of 3 laboratories' measurements, which span 0.8 eV. A 4×4 k-mesh moved r²SCAN's formation energies of seven defects by up to 0.03 eV (about 1%) in a stack on Si that is 12 Å wide, and a Si vacancy's by 0.18 eV (about 5%) in one of 11 Å. The search for forms had one round unless the method says two, and it can miss a lower one, above all in a glass. After one round, a harder search put some charge over 0.1 eV lower in r²SCAN in 18 of 70 random defects, by 0.55 eV on average (19% of those formation energies) and up to 1.3. After two, a third round did so in 8 of 50 others, by 0.47 eV on average (23% of those formation energies) and up to 1.0. A state with fewer than two unpaired electrons had our DFT code's light search for lower electronic states, and its standard one lowered none of 180 such states. In 139 defects, VASP's r²SCAN levels on the same structures differed by 0.02 eV on average (0.8% of the first layer's HSE06 gap). In 73 cases drawn at random, a wider search from another seed found a passivated form over 0.1 eV lower in r²SCAN for 21, by up to 3.44 eV (74% of its binding energy). In 69 cases, VASP's r²SCAN binding energy on the same structures differed by 0.03 eV on average (0.5%).", "notes": ["In HSE06's charge +6 the passivant has left the vacancy's neighbours, and bonds only to O121, O129 and O255. That charge's energies and levels are those of the open vacancy with the passivant beside it.", "In HSE06's charge +5 the passivant has left the vacancy's neighbours, and bonds only to O121, O129 and O255. That charge's energies and levels are those of the open vacancy with the passivant beside it.", "In HSE06's charge +4 the passivant has left the vacancy's neighbours, and bonds only to O121, O129 and O255. That charge's energies and levels are those of the open vacancy with the passivant beside it.", "In HSE06 the valence band of amorphous Al₂O₃ reaches into the gap of β-Ga₂O₃, to 0.68 eV, so a level or a Fermi level under that lies in that band.", "With the passivant: In HSE06 these atoms have left their sites in the clean stack, by up to 2.1 Å: in charge +6, +5 and +4, Ga47 and Al153. The energies and levels of such a charge include that rearrangement.", "With the passivant: In HSE06's charge +6, +5 and +4 the stack has rebonded well beyond the defect, and an atom over 5 Å away has moved by over 1 Å. Its energy and levels include that rearrangement."], "conventions": "Edges, levels and orbitals count from each functional's own valence edge of β-Ga₂O₃, where that layer comes nearest to the bare defect. A built-in field makes that edge vary with depth, which moves any energy that changes the charge. A binding energy is what it takes to remove the passivant, and a reaction energy is negative where passivation gives energy off. A solid element has its r²SCAN structure, a dense k-mesh, and no spin unless it's Cr, Mn, Fe, Co or Ni. An energy at an edge or at mid-gap has the Fermi level there in β-Ga₂O₃, and each defect in its lowest held charge. Atoms keep their numbers in the clean stack, added ones follow those, and z runs across the layers. Each near atom is at its periodic image nearest the defect, so a bond may cross the cell's edge. An IAO charge is an atom's charge in our DFT code's intrinsic atomic orbitals.", "band_edges_eV": {"HSE06": {"β-Ga₂O₃": {"valence": 0.0, "conduction": 4.19}, "amorphous Al₂O₃": {"valence": 0.68, "conduction": 6.12}}, "HISS": {"β-Ga₂O₃": {"valence": 0.0, "conduction": 5.35}, "amorphous Al₂O₃": {"valence": 0.75, "conduction": 7.25}}, "TASK": {"β-Ga₂O₃": {"valence": 0.0, "conduction": 4.22}, "amorphous Al₂O₃": {"valence": 0.74, "conduction": 6.85}}, "r²SCAN": {"β-Ga₂O₃": {"valence": 0.0, "conduction": 3.02}, "amorphous Al₂O₃": {"valence": 0.68, "conduction": 5.05}}, "G₀W₀ from HSE06, in the bulk crystal, on HSE06's scale, with no like correction to the defect's levels": {"known_error": "G₀W₀'s edges aren't shown to be better than the hybrids'. It has no vertex terms or vibrations, its gap of Si is 1.41 eV, or 26% over the 1.12 measured at room temperature, and a start from r²SCAN made seven crystals' gaps 6 to 15% narrower.", "β-Ga₂O₃": {"valence": -1.09, "conduction": 4.38}}}, "binding_energy_eV": {"against a free S atom": {"with both in charge +2": {"HSE06": 1.33, "HISS": 1.46, "r²SCAN": 1.52}, "with both in charge +1": {"HSE06": 2.22, "HISS": 2.37, "r²SCAN": 2.53}, "with both in charge 0": {"HSE06": 2.54, "HISS": 2.84, "r²SCAN": 2.72}, "at the valence edge": {"HSE06": 8.33, "HISS": 10.92, "r²SCAN": 4.7}, "at mid-gap": {"HSE06": 2.06, "HISS": 2.01, "r²SCAN": 2.72}, "at the conduction edge": {"HSE06": 2.54, "HISS": 2.84, "r²SCAN": 2.72}}}, "reaction_energy_at_mid-gap_eV": {"exchanging atoms with orthorhombic S₈": {"HSE06": 0.78, "HISS": 0.69, "r²SCAN": 0.23}, "from H₂S, giving off H₂": {"HSE06": 1.21, "HISS": 1.18, "r²SCAN": 0.51}}, "effect on the gap of β-Ga₂O₃": {"bare, it has a deep level in the gap; with the passivant, it has a deep level in the gap, but in charge +6 the passivant has left the vacancy, though the search didn't reach charge +8, which may be lower": ["HSE06", "HISS", "TASK", "r²SCAN"]}, "lowest_held_charges_as_the_Fermi_level_rises_through_that_gap": {"bare": {"HSE06": ["+2", "0"], "HISS": ["+2", "0"], "TASK": ["+2", "0"], "r²SCAN": ["+2", "0"]}, "passivated": {"HSE06": ["+6", "0"], "HISS": ["+6", "+2", "0"], "TASK": ["+6", "+1", "0"], "r²SCAN": ["+6", "+1", "0"]}}, "charge_transition_levels_eV": {"bare": {"+2/+1, which are never the lowest together in HSE06": {"HSE06": 2.7, "HISS": 3.48, "TASK": 1.84, "r²SCAN": 1.65}, "+2/0": {"HSE06": 2.34, "HISS": 3.09, "TASK": 1.54, "r²SCAN": 1.39}, "+1/0, which are never the lowest together in HSE06": {"HSE06": 1.98, "HISS": 2.7, "TASK": 1.25, "r²SCAN": 1.13}}, "passivated": {"+6/+5, which are never the lowest together in HSE06": {"HSE06": 2.34, "HISS": 3.11, "TASK": 1.62, "r²SCAN": 1.39}, "+6/+1": {"HSE06": 1.76, "HISS": 2.41, "TASK": 0.87, "r²SCAN": 0.76}, "+6/0": {"HSE06": 1.74, "HISS": 2.38, "TASK": 0.88, "r²SCAN": 0.79}, "+5/+4, which are never the lowest together in HSE06": {"HSE06": 1.63, "HISS": 2.29, "TASK": 1.14, "r²SCAN": 0.79}, "+4/+2, which are never the lowest together in HSE06": {"HSE06": 1.52, "HISS": 2.03, "TASK": 0.61, "r²SCAN": 0.5}, "+2/+1, which are never the lowest together in HSE06": {"HSE06": 1.8, "HISS": 2.57, "TASK": 0.4, "r²SCAN": 0.65}, "+1/0, which are never the lowest together in HSE06": {"HSE06": 1.65, "HISS": 2.23, "TASK": 0.88, "r²SCAN": 0.94}}}, "agreement_of_the_functionals": {"spread_of_the_binding_energy_at_mid-gap": "0.71 eV, or 34% of HSE06's binding energy", "all_give_the_reaction_with_the_elements_one_sign": true}, "bare_at_mid-gap_in_HSE06": [{"charge": "+2", "net_spin_moment_mu_B": 0, "atoms": [{"atom": "Ga56", "bonds_angstrom": {"O137": 1.758, "O233": 1.794, "O144": 1.842, "O251": 2.114}, "bond_angles_degrees": [91.2, 91.7, 104.8, 109.4, 122.6, 136.9], "iao_charge": 1.15, "iao_charge_in_the_clean_stack": 1.14}, {"atom": "Ga57", "bonds_angstrom": {"O136": 1.759, "O266": 1.797, "O150": 1.884, "O221": 2.126}, "bond_angles_degrees": [91.0, 94.3, 101.3, 104.7, 125.1, 143.8], "iao_charge": 1.16, "iao_charge_in_the_clean_stack": 1.15}, {"atom": "Ga47", "bonds_angstrom": {"O103": 1.884, "O112": 1.885, "O105": 1.89, "O129": 2.035, "O121": 2.056}, "iao_charge": 1.16, "iao_charge_in_the_clean_stack": 1.12}, {"atom": "Al179", "bonds_angstrom": {"O269": 1.847, "O264": 1.867, "O233": 1.887, "O210": 1.904, "O261": 1.92}, "iao_charge": 1.28, "iao_charge_in_the_clean_stack": 1.28}, {"atom": "O251", "bonds_angstrom": {"Al180": 1.807, "Al154": 1.851, "Ga56": 2.114}, "bond_angles_degrees": [114.6, 116.0, 122.4], "iao_charge": -0.84, "iao_charge_in_the_clean_stack": -0.9}, {"atom": "Al193", "bonds_angstrom": {"O246": 1.831, "O232": 1.882, "O264": 1.94, "O261": 1.942, "O266": 2.017}, "iao_charge": 1.29, "iao_charge_in_the_clean_stack": 1.28}, {"atom": "O221", "bonds_angstrom": {"Al161": 1.838, "Al165": 1.838, "Ga57": 2.126}, "bond_angles_degrees": [113.1, 113.7, 122.3], "iao_charge": -0.84, "iao_charge_in_the_clean_stack": -0.89}], "distances_across_the_defect_angstrom": {"Ga56–Ga57": 4.12, "Ga56–Ga47": 4.33, "Ga57–Ga47": 4.44}, "new_bonds_angstrom": {"Ga56–O251": 2.11, "Ga57–O221": 2.13}, "broken_bonds_angstrom": {"Al179–O251": 2.36, "Al193–O221": 2.39}, "largest_move_of_a_host_atom_angstrom": {"within 5 Å": 0.97, "beyond": 0.15}, "included_correction_for_periodic_images_eV": 0.33}], "passivated_in_HSE06": [{"charge": "+6", "net_spin_moment_mu_B": 0, "atoms": [{"atom": "S271", "bonds_angstrom": {"O121": 1.476, "O129": 1.49, "O255": 1.619}, "bond_angles_degrees": [97.9, 105.9, 112.3], "iao_charge": 1.8}, {"atom": "Ga38", "bonds_angstrom": {"O87": 1.802, "O89": 1.806, "O79": 1.856, "O72": 1.986}, "bond_angles_degrees": [88.7, 88.8, 108.1, 109.8, 122.6, 139.9], "iao_charge": 1.14, "iao_charge_in_the_clean_stack": 1.14}, {"atom": "O112", "bonds_angstrom": {"Ga47": 1.814, "Ga54": 1.94, "Ga53": 1.967}, "bond_angles_degrees": [96.0, 126.5, 128.5], "iao_charge": -0.75, "iao_charge_in_the_clean_stack": -0.74}, {"atom": "Ga46", "bonds_angstrom": {"O106": 1.883, "O144": 1.885, "O111": 1.923, "O103": 1.987, "O125": 2.104}, "iao_charge": 1.15, "iao_charge_in_the_clean_stack": 1.12}, {"atom": "O121", "bonds_angstrom": {"S271": 1.476}, "iao_charge": -0.76, "iao_charge_in_the_clean_stack": -0.8}, {"atom": "Ga47", "bonds_angstrom": {"O112": 1.814, "O105": 1.84, "O103": 1.849, "O79": 1.933}, "bond_angles_degrees": [102.9, 103.3, 111.0, 112.0, 112.2, 114.5], "iao_charge": 1.11, "iao_charge_in_the_clean_stack": 1.12}, {"atom": "O129", "bonds_angstrom": {"S271": 1.49}, "iao_charge": -0.78, "iao_charge_in_the_clean_stack": -0.79}, {"atom": "Ga48", "bonds_angstrom": {"O109": 1.885, "O105": 1.928, "O150": 1.94, "O114": 2.014, "O130": 2.119}, "iao_charge": 1.16, "iao_charge_in_the_clean_stack": 1.12}], "new_bonds_angstrom": {"Ga38–O72": 1.99, "Ga47–O79": 1.93, "Ga57–O221": 2.04, "O121–S271": 1.48, "O129–S271": 1.49, "Al153–O211": 1.84, "Al153–O231": 1.8, "Al153–O262": 1.92, "Al162–O259": 1.79, "Al165–O232": 2.09, "Al171–O217": 1.81, "Al186–O248": 1.93, "O255–S271": 1.62}, "broken_bonds_angstrom": {"Ga38–O112": 2.93, "Ga46–O121": 2.41, "Ga47–O121": 3.22, "Ga47–O129": 3.08, "Ga48–O129": 2.47, "Ga53–O121": 2.32, "Ga54–O129": 2.56, "O121–Al153": 3.75, "O129–Al171": 2.57, "Al152–O217": 2.49, "Al153–O255": 2.82, "Al162–O211": 2.8, "Al162–O231": 3.11, "Al164–O259": 2.3, "Al173–O248": 2.76, "Al179–O261": 2.39, "Al181–O233": 2.46, "Al191–O263": 2.6, "Al196–O262": 3.06}, "largest_move_of_a_host_atom_angstrom": {"within 5 Å": 2.14, "beyond": 1.36}, "included_correction_for_periodic_images_eV": 3.64}, {"charge": "+5", "net_spin_moment_mu_B": 1, "atoms": [{"atom": "S271", "bonds_angstrom": {"O121": 1.476, "O129": 1.517, "O255": 1.61}, "bond_angles_degrees": [93.8, 108.0, 114.0], "iao_charge": 1.76}, {"atom": "Ga56", "bonds_angstrom": {"O137": 1.82, "O233": 1.845, "O144": 1.862, "Ga57": 2.809}, "bond_angles_degrees": [89.1, 96.2, 99.0, 105.8, 116.5, 149.7], "iao_charge": 0.89, "iao_charge_in_the_clean_stack": 1.14}, {"atom": "Ga57", "bonds_angstrom": {"O136": 1.814, "O266": 1.851, "O150": 1.874, "Ga56": 2.809}, "bond_angles_degrees": [91.3, 92.0, 103.1, 103.9, 133.1, 139.9], "iao_charge": 0.95, "iao_charge_in_the_clean_stack": 1.15}, {"atom": "Ga38", "bonds_angstrom": {"O87": 1.802, "O89": 1.807, "O79": 1.853, "O72": 1.983}, "bond_angles_degrees": [88.7, 89.1, 107.7, 109.5, 122.0, 141.0], "iao_charge": 1.14, "iao_charge_in_the_clean_stack": 1.14}, {"atom": "O112", "bonds_angstrom": {"Ga47": 1.807, "Ga54": 1.937, "Ga53": 1.994}, "bond_angles_degrees": [95.9, 128.9, 129.3], "iao_charge": -0.75, "iao_charge_in_the_clean_stack": -0.74}, {"atom": "Ga46", "bonds_angstrom": {"O144": 1.882, "O106": 1.887, "O111": 1.933, "O103": 2.005, "O125": 2.096}, "iao_charge": 1.14, "iao_charge_in_the_clean_stack": 1.12}, {"atom": "O121", "bonds_angstrom": {"S271": 1.476, "Ga53": 2.172}, "bond_angles_degrees": [129.9], "iao_charge": -0.74, "iao_charge_in_the_clean_stack": -0.8}, {"atom": "Ga47", "bonds_angstrom": {"O112": 1.807, "O105": 1.836, "O103": 1.837, "O79": 1.947}, "bond_angles_degrees": [102.2, 102.4, 111.5, 111.9, 112.9, 115.2], "iao_charge": 1.1, "iao_charge_in_the_clean_stack": 1.12}], "new_bonds_angstrom": {"Ga38–O72": 1.98, "Ga47–O79": 1.95, "O121–S271": 1.48, "O129–S271": 1.52, "Al153–O211": 1.87, "Al153–O231": 1.82, "Al153–O262": 1.94, "Al162–O259": 1.81, "Al165–O232": 2.08, "Al171–O217": 1.86, "Al186–O248": 1.95, "O255–S271": 1.61}, "broken_bonds_angstrom": {"Ga38–O112": 3.03, "Ga46–O121": 2.46, "Ga47–O121": 3.39, "Ga47–O129": 3.4, "Ga48–O129": 2.88, "Ga54–O129": 2.58, "O121–Al153": 3.6, "Al152–O217": 2.43, "Al153–O255": 2.5, "Al162–O211": 2.65, "Al162–O231": 2.99, "Al173–O248": 2.71, "Al191–O263": 2.53, "Al193–O266": 2.4, "Al196–O262": 3.04}, "largest_move_of_a_host_atom_angstrom": {"within 5 Å": 2.12, "beyond": 1.31}, "hirshfeld_spins": {"Ga56": 0.26, "Ga57": 0.26, "S271": 0.07, "O136": 0.07}, "hyperfine_couplings_MHz": [{"atom": "Ga56", "isotope": "Ga-69", "isotropic": 1259.0, "principal_values": [1196.2, 1198.4, 1382.3]}, {"atom": "Ga57", "isotope": "Ga-69", "isotropic": 1041.1, "principal_values": [977.0, 979.8, 1166.4]}, {"atom": "S271", "isotope": "S-33", "isotropic": 165.2, "principal_values": [157.9, 159.2, 178.3]}, {"atom": "O136", "isotope": "O-17", "isotropic": -43.4, "principal_values": [-67.9, -31.5, -30.9]}], "localised_orbitals": [{"eV": 0.7, "spin": "up", "filling": 1.0, "share_on_the_near_atoms": 0.74, "largest_shares": {"Ga57": 0.23, "Ga56": 0.23, "S271": 0.08, "O136": 0.07}}, {"eV": 2.61, "spin": "down", "filling": 0.0, "share_on_the_near_atoms": 0.74, "largest_shares": {"Ga56": 0.25, "Ga57": 0.24, "S271": 0.07, "O136": 0.07}}], "included_correction_for_periodic_images_eV": 2.61}, {"charge": "+4", "net_spin_moment_mu_B": 0, "atoms": [{"atom": "S271", "bonds_angstrom": {"O121": 1.482, "O129": 1.541, "O255": 1.627}, "bond_angles_degrees": [91.8, 103.5, 114.9], "iao_charge": 1.7}, {"atom": "Ga38", "bonds_angstrom": {"O87": 1.798, "O89": 1.802, "O79": 1.851, "O72": 1.988}, "bond_angles_degrees": [88.6, 88.8, 107.9, 109.7, 123.7, 139.7], "iao_charge": 1.13, "iao_charge_in_the_clean_stack": 1.14}, {"atom": "O112", "bonds_angstrom": {"Ga47": 1.806, "Ga54": 1.963, "Ga53": 2.018}, "bond_angles_degrees": [95.1, 129.5, 129.5], "iao_charge": -0.77, "iao_charge_in_the_clean_stack": -0.74}, {"atom": "Ga46", "bonds_angstrom": {"O144": 1.871, "O106": 1.887, "O111": 1.934, "O103": 2.011, "O125": 2.077}, "iao_charge": 1.14, "iao_charge_in_the_clean_stack": 1.12}, {"atom": "O121", "bonds_angstrom": {"S271": 1.482, "Ga53": 2.104}, "bond_angles_degrees": [121.5], "iao_charge": -0.75, "iao_charge_in_the_clean_stack": -0.8}, {"atom": "Ga47", "bonds_angstrom": {"O112": 1.806, "O103": 1.828, "O105": 1.83, "O79": 1.972}, "bond_angles_degrees": [100.7, 100.8, 111.9, 112.9, 114.2, 115.4], "iao_charge": 1.09, "iao_charge_in_the_clean_stack": 1.12}, {"atom": "O129", "bonds_angstrom": {"S271": 1.541, "Al171": 2.07, "Ga54": 2.27}, "bond_angles_degrees": [96.1, 118.2, 137.8], "iao_charge": -0.76, "iao_charge_in_the_clean_stack": -0.79}, {"atom": "Ga48", "bonds_angstrom": {"O109": 1.871, "O150": 1.881, "O114": 1.941, "O105": 1.963, "O130": 2.083}, "iao_charge": 1.15, "iao_charge_in_the_clean_stack": 1.12}], "new_bonds_angstrom": {"Ga38–O72": 1.99, "Ga47–O79": 1.97, "Ga56–Ga57": 2.46, "O121–S271": 1.48, "O129–S271": 1.54, "Al153–O211": 1.84, "Al153–O231": 1.81, "Al153–O262": 1.96, "Al162–O259": 1.8, "Al165–O232": 2.09, "Al171–O217": 1.87, "Al186–O248": 1.97, "O255–S271": 1.63}, "broken_bonds_angstrom": {"Ga38–O112": 3.04, "Ga46–O121": 2.67, "Ga47–O121": 3.5, "Ga47–O129": 3.52, "Ga48–O129": 2.92, "O121–Al153": 3.53, "Al152–O217": 2.45, "Al153–O255": 2.78, "Al162–O211": 2.73, "Al162–O231": 2.99, "Al164–O259": 2.35, "Al173–O248": 2.66, "Al191–O263": 2.58, "Al196–O262": 3.06}, "largest_move_of_a_host_atom_angstrom": {"within 5 Å": 2.14, "beyond": 1.36}, "localised_orbitals": [{"eV": 0.82, "spin": "both", "filling": 1.0, "share_on_the_near_atoms": 0.63, "largest_shares": {"Ga56": 0.23, "Ga57": 0.23, "S271": 0.08, "O136": 0.07}}], "included_correction_for_periodic_images_eV": 1.63}, {"charge": "+2", "net_spin_moment_mu_B": 0, "atoms": [{"atom": "S271", "bonds_angstrom": {"O255": 1.66, "Ga57": 2.263, "Ga47": 2.295, "Ga56": 2.322}, "bond_angles_degrees": [98.8, 101.3, 108.3, 109.7, 116.8, 119.7], "iao_charge": 0.49}, {"atom": "Ga47", "bonds_angstrom": {"O112": 1.835, "O105": 1.844, "O103": 1.865, "O129": 2.231, "S271": 2.295}, "iao_charge": 1.01, "iao_charge_in_the_clean_stack": 1.12}, {"atom": "O121", "bonds_angstrom": {"Al153": 1.863, "Ga46": 2.009, "Ga53": 2.052}, "bond_angles_degrees": [97.3, 124.4, 125.4], "iao_charge": -0.83, "iao_charge_in_the_clean_stack": -0.8}, {"atom": "Al152", "bonds_angstrom": {"O261": 1.794, "O217": 1.817, "O211": 1.837, "O255": 1.994, "O266": 2.027}, "iao_charge": 1.28, "iao_charge_in_the_clean_stack": 1.26}, {"atom": "O233", "bonds_angstrom": {"Ga56": 1.804, "Al179": 1.859, "Al181": 2.054}, "bond_angles_degrees": [100.5, 113.1, 114.9], "iao_charge": -0.81, "iao_charge_in_the_clean_stack": -0.81}, {"atom": "Al179", "bonds_angstrom": {"O269": 1.848, "O233": 1.859, "O264": 1.893, "O261": 1.928, "O210": 1.939}, "iao_charge": 1.3, "iao_charge_in_the_clean_stack": 1.28}, {"atom": "O251", "bonds_angstrom": {"Al180": 1.731, "Al154": 1.746}, "bond_angles_degrees": [121.3], "iao_charge": -0.91, "iao_charge_in_the_clean_stack": -0.9}, {"atom": "Al181", "bonds_angstrom": {"O240": 1.819, "O250": 1.85, "O210": 1.867, "O253": 1.869, "O233": 2.054}, "iao_charge": 1.33, "iao_charge_in_the_clean_stack": 1.28}], "new_bonds_angstrom": {"Ga47–S271": 2.29, "Ga56–S271": 2.32, "Ga57–S271": 2.26, "Al153–O211": 1.89, "O255–S271": 1.66}, "broken_bonds_angstrom": {"Ga47–O121": 2.66, "Al152–O233": 2.33, "Al179–O251": 2.45, "Al181–O211": 2.83, "Al193–O261": 2.57}, "largest_move_of_a_host_atom_angstrom": {"within 5 Å": 0.99, "beyond": 0.26}, "localised_orbitals": [{"eV": 4.3, "spin": "both", "filling": 0.0, "share_on_the_near_atoms": 0.88, "largest_shares": {"S271": 0.46, "O255": 0.2}}], "included_correction_for_periodic_images_eV": 0.4}, {"charge": "+1", "net_spin_moment_mu_B": 1, "atoms": [{"atom": "S271", "bonds_angstrom": {"Ga57": 2.218, "Ga56": 2.219, "Ga47": 2.243}, "bond_angles_degrees": [107.4, 124.1, 125.3], "iao_charge": 0.13}], "new_bonds_angstrom": {"Ga47–S271": 2.24, "Ga56–S271": 2.22, "Ga57–S271": 2.22}, "largest_move_of_a_host_atom_angstrom": {"within 5 Å": 0.41, "beyond": 0.15}, "hirshfeld_spins": {"S271": 0.63, "O255": 0.15}, "hyperfine_couplings_MHz": [{"atom": "S271", "isotope": "S-33", "isotropic": 51.0, "principal_values": [-26.5, -26.4, 205.8]}, {"atom": "O255", "isotope": "O-17", "isotropic": -56.9, "principal_values": [-111.3, -29.7, -29.7]}, {"atom": "Ga57", "isotope": "Ga-69", "isotropic": -42.8, "principal_values": [-46.4, -41.7, -40.3]}, {"atom": "Ga56", "isotope": "Ga-69", "isotropic": -40.8, "principal_values": [-44.4, -39.6, -38.4]}], "localised_orbitals": [{"eV": 2.26, "spin": "down", "filling": 0.0, "share_on_the_near_atoms": 0.95, "largest_shares": {"S271": 0.6, "O255": 0.14}}], "included_correction_for_periodic_images_eV": 0.08}, {"charge": "0", "net_spin_moment_mu_B": 0, "atoms": [{"atom": "S271", "bonds_angstrom": {"Ga56": 2.146, "Ga57": 2.149, "Ga47": 2.173}, "bond_angles_degrees": [106.0, 122.4, 123.9], "iao_charge": -0.22}], "new_bonds_angstrom": {"Ga47–S271": 2.17, "Ga56–S271": 2.15, "Ga57–S271": 2.15}, "largest_move_of_a_host_atom_angstrom": {"within 5 Å": 0.34, "beyond": 0.11}, "localised_orbitals": [{"eV": 1.2, "spin": "both", "filling": 1.0, "share_on_the_near_atoms": 0.94, "largest_shares": {"S271": 0.57, "O255": 0.13}}], "included_correction_for_periodic_images_eV": 0.0, "near_atoms_angstrom": {"S271": [0.0, 0.0, 0.0], "Ga56": [2.05, 0.37, 0.5], "Ga57": [-0.4, -2.03, 0.57], "Ga47": [-1.0, 1.02, -1.64], "O255": [-1.19, 1.27, 2.15], "O129": [-2.79, 0.62, -0.27], "O121": [-0.49, 2.85, -0.23], "O233": [1.74, 0.46, 2.31], "O266": [-0.48, -1.72, 2.38], "O103": [0.62, 1.63, -2.44], "O105": [-1.64, -0.58, -2.47], "O150": [-2.08, -2.27, -0.11], "O144": [2.35, 2.05, -0.12], "O99": [1.28, -1.32, -2.53], "O136": [0.82, -3.06, -0.28], "O137": [3.05, -0.89, -0.32], "Al152": [-0.14, 0.14, 3.2]}}], "higher_forms_with_the_passivant": {"charge +6": {"r²SCAN": [{"eV_higher": 2.0, "net_spin_moment_mu_B": 0, "new_bonds_angstrom": {"Ga38–O72": 1.99, "Ga47–O79": 1.91, "Ga56–O251": 2.17, "Ga57–O221": 2.22, "O121–S271": 1.54, "O129–S271": 1.49, "Al153–O211": 1.84, "Al171–O217": 1.78, "Al186–O248": 1.93, "O255–S271": 1.67}, "broken_bonds_angstrom": {"Ga38–O112": 3.01, "Ga46–O121": 2.62, "Ga47–O121": 3.43, "Ga47–O129": 3.11, "Ga53–O121": 2.68, "O129–Al171": 2.78, "Al173–O248": 2.78, "Al181–O211": 2.44, "Al181–O233": 2.72}}, {"eV_higher": 3.68, "net_spin_moment_mu_B": 0, "new_bonds_angstrom": {"Ga56–O251": 1.93, "Ga57–O131": 2.02, "Ga57–O221": 2.1, "Al152–O230": 1.88, "Al153–O211": 1.84, "Al162–O259": 1.96, "Al186–O248": 1.91, "O233–S271": 1.56, "O255–S271": 1.57, "O266–S271": 1.52}, "broken_bonds_angstrom": {"Ga52–O131": 2.37, "Al151–O259": 3.01, "Al152–O233": 3.16, "Al152–O266": 3.19, "Al153–O255": 2.44, "Al154–O210": 2.45, "Al173–O248": 2.88, "Al179–O251": 2.75, "Al181–O211": 2.88, "Al181–O233": 3.18, "Al193–O261": 2.67, "Al194–O266": 2.67}}]}, "charge +2": {"HSE06": [{"eV_higher": 0.07, "net_spin_moment_mu_B": 0, "new_bonds_angstrom": {"Ga47–S271": 2.28, "Ga56–S271": 2.28, "Ga57–S271": 2.28, "O99–S271": 1.68}, "broken_bonds_angstrom": {"Ga51–O99": 2.36}}], "r²SCAN": [{"eV_higher": 0.42, "net_spin_moment_mu_B": 0, "new_bonds_angstrom": {"Ga47–S271": 2.58, "Ga56–O96": 2.06, "Ga56–O103": 2.08, "Ga56–S271": 2.21, "Ga57–S271": 2.23, "O233–S271": 1.64}, "broken_bonds_angstrom": {"Ga56–O233": 3.0, "Al181–O233": 2.66}}, {"eV_higher": 0.66, "net_spin_moment_mu_B": 0, "new_bonds_angstrom": {"Ga47–S271": 2.49, "Ga56–O251": 1.96, "Ga57–S271": 2.2, "O233–S271": 1.76}, "broken_bonds_angstrom": {"Al179–O233": 2.39, "Al179–O251": 2.63, "Al181–O233": 2.72}}]}}, "charges_tried_and_not_held_with_the_passivant": {"HSE06": {"+3": "an electron lay in the stack's own empty states, wholly or in part"}, "r²SCAN": {"+3": "a hole lay in the stack's own filled states, wholly or in part"}}, "run_times": ["r²SCAN relaxation in our DFT code, 17 runs (269 to 270 atoms): 60 to 595 s each on 16 vCPUs (AMD EPYC, AMD EPYC 9755, Intel Xeon, Intel Xeon 6975P-C, Intel Xeon Platinum 8259CL).", "search of the defect's forms with the learned potential PET-MAD, 4 runs (269 to 270 atoms): 170 to 272 s each on 16 vCPUs (AMD EPYC, Intel Xeon).", "r²SCAN single point with a search for lower states in our DFT code, 4 runs (269 to 270 atoms): 108 to 501 s each on 16 vCPUs (AMD EPYC).", "r²SCAN rough single points on the proposed forms in our DFT code, 8 runs (269 to 270 atoms): 44 to 136 s each on 16 vCPUs (AMD EPYC, Intel Xeon 6975P-C).", "relaxations with a learned potential, and not DFT, 12 runs (269 to 270 atoms): 8 to 21 s each on one shared H100.", "HSE06 relaxation in our DFT code, 5 runs (269 to 270 atoms): 278 to 1,339 s each on 16 vCPUs (AMD EPYC, AMD EPYC 9755, Intel Xeon, Intel Xeon 6975P-C).", "HSE06 single point with a search for lower states in our DFT code, 4 runs (269 to 270 atoms): 558 to 2,534 s each on 32 vCPUs (AMD EPYC, AMD EPYC 9755).", "r²SCAN relaxation in our DFT code, 24 runs (270 atoms): 11 to 40 s each on one H100.", "r²SCAN single point with a search for lower states in our DFT code, 6 runs (270 atoms): 12 to 27 s each on one H100.", "HSE06 relaxation in our DFT code, 8 runs (270 atoms): 16 to 34 s each on one H100.", "HSE06 single point with a search for lower states in our DFT code, 6 runs (270 atoms): 36 to 75 s each on one H100.", "HISS single point with a search for lower states in our DFT code, 4 runs (269 to 270 atoms): 734 to 2,176 s each on 32 vCPUs (AMD EPYC, Intel Xeon).", "TASK single point with a search for lower states in our DFT code, 4 runs (269 to 270 atoms): 107 to 313 s each on 16 vCPUs (AMD EPYC, Intel Xeon).", "HISS single point with a search for lower states in our DFT code, 6 runs (270 atoms): 50 to 100 s each on one H100.", "TASK single point with a search for lower states in our DFT code, 6 runs (270 atoms): 11 to 18 s each on one H100."]}